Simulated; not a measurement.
{"series": "Binding of L, with a charge of −1, to give Ni(II) with 3 × L, at a net charge of −1", "what_changes": "the ligand L", "about": "These values are gathered from the members' own records, and the series may have further members that aren't given here. A pair of members is compared in the methods that have both. The methods disagree on it if two put it in opposite orders, each by more than any stated margin, and it's otherwise too close to tell if one is within that margin. Signs are counted likewise. A percentage is null where the mean size is within the margin. Agreement between methods doesn't show that they're right.", "quantities": [{"quantity": "log₁₀ K of binding, with 12 outer waters", "methods_and_checks": ["Single points in def2-TZVPD and SMD water, with any CCSD(T) in a local approximation (DLPNO) and near its basis limit, on B3LYP-D4's structures and vibrations of the lowest forms that a learned potential proposed, at 25 °C. Any CCSD(T) has ωB97M-V's outer waters. All methods share their arrangements, which scatter by about 6 kJ/mol a solute, so small differences between members may be chance. Against 553 binding constants that were measured, or follow from measured constants, ωB97M-V's values with 12 outer waters were 2.5 powers of ten off on average (50% of their mean size), with a mean error of +1.8. The other methods' average misses were: PBE0-D3(BJ) 3.3, r²SCAN-D4 2.9, CCSD(T) 2.5 (on 131). Between like-charged cases that differ only in the ion or the ligand, the 2741 changes were off by 67% of their measured mean size, and 92% of the 1754 of a power of ten or more had the right sign. Within one oxidation state, the 2708 changes were off by 67% of their measured mean size, and 92% of the 1736 of a power of ten or more had the right sign. The check of ωB97M-V, whose marks were 2 powers of ten, 50% and 85%, was missed."], "members": [{"member": "acetate, as C₂H₃O₂⁻", "note": "[Ni(C₂H₃O₂)₂(H₂O)₃] + C₂H₃O₂⁻ ⇌ [Ni(C₂H₃O₂)₃(H₂O)₃]⁻.", "ωB97M-V": 2.4, "PBE0-D3(BJ)": 2.6, "r²SCAN-D4": 2.9}, {"member": "chloride, as Cl⁻", "note": "[NiCl₂(H₂O)₄] + Cl⁻ ⇌ [NiCl₃(H₂O)₃]⁻ + H₂O.", "ωB97M-V": -2.9, "PBE0-D3(BJ)": -3.6, "r²SCAN-D4": -3.4}, {"member": "fluoride, as F⁻", "note": "[NiF₂(H₂O)₄] + F⁻ ⇌ [NiF₃(H₂O)₃]⁻ + H₂O.", "ωB97M-V": -1.1, "PBE0-D3(BJ)": -1.6, "r²SCAN-D4": -1.4}, {"member": "glycinate, as C₂H₄NO₂⁻", "note": "[Ni(C₂H₄NO₂)₂(H₂O)₂] + C₂H₄NO₂⁻ ⇌ [Ni(C₂H₄NO₂)₃]⁻ + 2 H₂O.", "ωB97M-V": 7.8, "PBE0-D3(BJ)": 7.8, "r²SCAN-D4": 6.7}, {"member": "nitrate, as NO₃⁻", "note": "[Ni(NO₃)₂(H₂O)₄] + NO₃⁻ ⇌ [Ni(NO₃)₃(H₂O)₃]⁻ + H₂O.", "ωB97M-V": -1.7, "PBE0-D3(BJ)": -1.5, "r²SCAN-D4": -1.0}, {"member": "peroxide, as HO₂⁻", "note": "[Ni(HO₂)₂(H₂O)₄] + HO₂⁻ ⇌ [Ni(HO₂)₃(H₂O)₃]⁻ + H₂O.", "ωB97M-V": 2.9, "PBE0-D3(BJ)": 1.5, "r²SCAN-D4": 2.7}, {"member": "phosphate, as H₂PO₄⁻", "note": "[Ni(H₂PO₄)₂(H₂O)₄] + H₂PO₄⁻ ⇌ [Ni(H₂PO₄)₃(H₂O)₃]⁻ + H₂O.", "ωB97M-V": 1.4, "PBE0-D3(BJ)": 2.0, "r²SCAN-D4": 1.2}], "agreement": {"margin": 0.5, "all methods": {"on_each_member's_sign": {"agree": 7, "disagree": 0}, "on_each_pair's_order": {"agree": 18, "disagree": 0, "too_close_to_tell": 3}}, "PBE0-D3(BJ) against ωB97M-V": {"on_each_member's_sign": {"agree": 7, "disagree": 0}, "on_each_pair's_order": {"agree": 18, "disagree": 0, "too_close_to_tell": 3}, "mean_difference": -0.229, "mean_absolute_difference_as_percent_of_the_mean_size": 17.8, "mean_absolute_difference_in_changes_between_members_as_percent_of_their_mean_size": 19.0}, "r²SCAN-D4 against ωB97M-V": {"on_each_member's_sign": {"agree": 7, "disagree": 0}, "on_each_pair's_order": {"agree": 19, "disagree": 0, "too_close_to_tell": 2}, "mean_difference": -0.157, "mean_absolute_difference_as_percent_of_the_mean_size": 17.3, "mean_absolute_difference_in_changes_between_members_as_percent_of_their_mean_size": 16.7}}}, {"quantity": "log₁₀ K of binding, with no outer waters", "methods_and_checks": ["Single points in def2-TZVPD and SMD water, with any CCSD(T) in a local approximation (DLPNO) and near its basis limit, on B3LYP-D4's structures and vibrations of the lowest forms that a learned potential proposed, at 25 °C. Each species' form was chosen by ωB97M-V, allowing for outer waters, and so needn't be its lowest without them, or in another method. Against 553 binding constants that were measured, or follow from measured constants, ωB97M-V's values with no outer waters were 9.3 powers of ten off on average (185% of their mean size), with a mean error of +9.3. The other methods' average misses were: PBE0-D3(BJ) 10.0, r²SCAN-D4 10.1, LC-ωPBE-D3(BJ) 10.4, CCSD(T) 9.1 (on 188). Between like-charged cases that differ only in the ion or the ligand, the 2741 changes were off by 121% of their measured mean size, and 93% of the 1754 of a power of ten or more had the right sign. Within one oxidation state, the 2708 changes were off by 120% of their measured mean size, and 93% of the 1736 of a power of ten or more had the right sign. The check of ωB97M-V, whose marks were 2 powers of ten, 50% and 85%, was missed."], "members": [{"member": "acetate, as C₂H₃O₂⁻", "note": "[Ni(C₂H₃O₂)₂(H₂O)₃] + C₂H₃O₂⁻ ⇌ [Ni(C₂H₃O₂)₃(H₂O)₃]⁻.", "ωB97M-V": 3.5, "PBE0-D3(BJ)": 4.1, "r²SCAN-D4": 5.1, "LC-ωPBE-D3(BJ)": 3.0}, {"member": "chloride, as Cl⁻", "note": "[NiCl₂(H₂O)₄] + Cl⁻ ⇌ [NiCl₃(H₂O)₃]⁻ + H₂O.", "ωB97M-V": 3.2, "PBE0-D3(BJ)": 3.7, "r²SCAN-D4": 3.6, "LC-ωPBE-D3(BJ)": 3.5}, {"member": "fluoride, as F⁻", "note": "[NiF₂(H₂O)₄] + F⁻ ⇌ [NiF₃(H₂O)₃]⁻ + H₂O.", "ωB97M-V": 7.7, "PBE0-D3(BJ)": 7.7, "r²SCAN-D4": 8.9, "LC-ωPBE-D3(BJ)": 6.9}, {"member": "glycinate, as C₂H₄NO₂⁻", "note": "[Ni(C₂H₄NO₂)₂(H₂O)₂] + C₂H₄NO₂⁻ ⇌ [Ni(C₂H₄NO₂)₃]⁻ + 2 H₂O.", "ωB97M-V": 9.5, "PBE0-D3(BJ)": 9.9, "r²SCAN-D4": 9.6, "LC-ωPBE-D3(BJ)": 11.0}, {"member": "nitrate, as NO₃⁻", "note": "[Ni(NO₃)₂(H₂O)₄] + NO₃⁻ ⇌ [Ni(NO₃)₃(H₂O)₃]⁻ + H₂O.", "ωB97M-V": -0.3, "PBE0-D3(BJ)": -0.4, "r²SCAN-D4": 0.6, "LC-ωPBE-D3(BJ)": -0.7}, {"member": "peroxide, as HO₂⁻", "note": "[Ni(HO₂)₂(H₂O)₄] + HO₂⁻ ⇌ [Ni(HO₂)₃(H₂O)₃]⁻ + H₂O.", "ωB97M-V": 8.2, "PBE0-D3(BJ)": 8.9, "r²SCAN-D4": 10.9, "LC-ωPBE-D3(BJ)": 8.5}, {"member": "phosphate, as H₂PO₄⁻", "note": "[Ni(H₂PO₄)₂(H₂O)₄] + H₂PO₄⁻ ⇌ [Ni(H₂PO₄)₃(H₂O)₃]⁻ + H₂O.", "ωB97M-V": 3.7, "PBE0-D3(BJ)": 3.6, "r²SCAN-D4": 3.8, "LC-ωPBE-D3(BJ)": 3.6}], "agreement": {"margin": 0.5, "all methods": {"on_each_member's_sign": {"agree": 6, "disagree": 1}, "on_each_pair's_order": {"agree": 16, "disagree": 2, "too_close_to_tell": 3}}, "PBE0-D3(BJ) against ωB97M-V": {"on_each_member's_sign": {"agree": 6, "disagree": 0, "too_close_to_tell": 1}, "on_each_pair's_order": {"agree": 17, "disagree": 0, "too_close_to_tell": 4}, "mean_difference": 0.286, "mean_absolute_difference_as_percent_of_the_mean_size": 6.6, "mean_absolute_difference_in_changes_between_members_as_percent_of_their_mean_size": 9.9}, "r²SCAN-D4 against ωB97M-V": {"on_each_member's_sign": {"agree": 6, "disagree": 0, "too_close_to_tell": 1}, "on_each_pair's_order": {"agree": 16, "disagree": 1, "too_close_to_tell": 4}, "mean_difference": 1.0, "mean_absolute_difference_as_percent_of_the_mean_size": 19.4, "mean_absolute_difference_in_changes_between_members_as_percent_of_their_mean_size": 26.6}, "LC-ωPBE-D3(BJ) against ωB97M-V": {"on_each_member's_sign": {"agree": 6, "disagree": 0, "too_close_to_tell": 1}, "on_each_pair's_order": {"agree": 17, "disagree": 0, "too_close_to_tell": 4}, "mean_difference": 0.0429, "mean_absolute_difference_as_percent_of_the_mean_size": 10.8, "mean_absolute_difference_in_changes_between_members_as_percent_of_their_mean_size": 21.1}}}, {"quantity": "the product's shortest bond from the centre to that ligand, in Å", "methods_and_checks": ["B3LYP-D4 in C-PCM water, with no outer waters. Each species' form was chosen by ωB97M-V, allowing for outer waters, and so needn't be its lowest without them, or in another method."], "members": [{"member": "acetate, as C₂H₃O₂⁻", "note": "In [Ni(C₂H₃O₂)₃(H₂O)₃]⁻.", "B3LYP-D4": 2.073}, {"member": "chloride, as Cl⁻", "note": "In [NiCl₃(H₂O)₃]⁻.", "B3LYP-D4": 2.409}, {"member": "fluoride, as F⁻", "note": "In [NiF₃(H₂O)₃]⁻.", "B3LYP-D4": 1.985}, {"member": "glycinate, as C₂H₄NO₂⁻", "note": "In [Ni(C₂H₄NO₂)₃]⁻.", "B3LYP-D4": 2.099}, {"member": "nitrate, as NO₃⁻", "note": "In [Ni(NO₃)₃(H₂O)₃]⁻.", "B3LYP-D4": 2.092}, {"member": "peroxide, as HO₂⁻", "note": "In [Ni(HO₂)₃(H₂O)₃]⁻.", "B3LYP-D4": 2.039}, {"member": "phosphate, as H₂PO₄⁻", "note": "In [Ni(H₂PO₄)₃(H₂O)₃]⁻.", "B3LYP-D4": 2.049}]}]}